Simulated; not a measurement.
{"formula": "YAlGeO5", "space_group": "C2/c", "property": "electric field gradients and quadrupole couplings", "method": {"name": "r²SCAN", "program": "dft", "known_error": "In our tests on 74 crystals, 83 quadrupole couplings of various elements lay typically 10% from the measured ones, and within 25% four times in five, though small ones can be far off."}, "notes": ["The gradients are for atoms at rest. Vzz is the tensor's principal value of largest size. A coupling is the size of eQVzz/h, for the isotope's tabulated quadrupole moment Q (Stone, IAEA, INDC(NDS)-0833, 2021). A site's number counts its element's sites in the structure's order.", "The remaining notes are on the crystal's structure and ground state.", "The gap in r²SCAN is typically 20 to 30% too narrow, by our tests."], "caution": "Some of these results are doubtful; see the notes after them.", "structure": {"cell": {"a": 6.518, "b": 8.69, "c": 6.836, "beta": 112.33}, "sites": [["Y", "4e", 0, 0.3208, 0.25], ["Al", "4a", 0, 0, 0], ["Ge", "4e", 0, 0.6771, 0.25], ["O", "4e", 0, 0.0718, 0.25], ["O", "8f", 0.1092, 0.2078, 0.6033], ["O", "8f", 0.1871, 0.4472, 0.9318]], "relaxed_in": "r²SCAN", "starting_structure": "a calculated one from the Alexandria database"}, "values": {"sites": {"Y": {"Vzz_1e21_V_per_m2": 16.9, "asymmetry": 0.45}, "Al": {"Vzz_1e21_V_per_m2": -4.21, "asymmetry": 0.15, "Vzz_axis": "towards a neighbouring O", "isotope": "27Al", "quadrupole_coupling_size_MHz": 14.9, "highest_NQR_line_MHz": 4.46}, "Ge": {"Vzz_1e21_V_per_m2": 3.04, "asymmetry": 0.26, "isotope": "73Ge", "quadrupole_coupling_size_MHz": 14.4, "highest_NQR_line_MHz": 2.39}, "O1": {"Vzz_1e21_V_per_m2": 4.05, "asymmetry": 0.96, "isotope": "17O", "quadrupole_coupling_size_MHz": 2.51, "highest_NQR_line_MHz": 0.668}, "O2": {"Vzz_1e21_V_per_m2": 7.44, "asymmetry": 0.13, "isotope": "17O", "quadrupole_coupling_size_MHz": 4.6, "highest_NQR_line_MHz": 1.38}, "O3": {"Vzz_1e21_V_per_m2": 7.91, "asymmetry": 0.14, "isotope": "17O", "quadrupole_coupling_size_MHz": 4.89, "highest_NQR_line_MHz": 1.46}}}, "ground_state": {"method": "r²SCAN", "program": "dft", "energy_above_hull_meV_per_atom": 65, "magnetic_order": "none"}, "notes_on_the_results": {"notes": ["Among the atoms of Al, Vzz lies along 2 different directions.", "By Löwdin's projections, Al's p orbital along the axis of Vzz holds 0.45 electrons, and the two across it 0.42 each on average. These counts move charge from anions to cations, so they compare only between sites with like neighbours, and to about 0.03 electron. In our tests an imbalance of under 0.2 electron followed the gradient poorly.", "Where the asymmetry is near 1, Vzz's sign and axis say little.", "The remaining notes are on the crystal's structure and ground state.", "The crystal lies 65 meV per atom above another structure of this formula, one from the Materials Project in space group Pbam."]}, "run_times": {"this_property": ["r²SCAN single point with electric field gradients (16 atoms, 245 k-points): 6 s on 16 vCPUs (AMD EPYC).", "r²SCAN single point (16 atoms, 245 k-points): 8 s on 16 vCPUs (AMD EPYC).", "Together these used 3.7 vCPU-minutes."]}}